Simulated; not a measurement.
{"formula": "Mg2TeS4", "space_group": "Fdd2", "property": "spontaneous polarisation and its reversal", "method": {"name": "r²SCAN, with a search for a non-polar structure from which the Berry phase could be followed, at 0 K", "program": "The DFT code, with our own scripts for that search", "known_error": "In our tests on eight crystals a second program repeated the reference's energy within about 4 meV per atom, but those references all had sound paths to their crystals, and lay less than 200 meV per atom above them."}, "notes": ["The reference was relaxed with its symmetry held, and is given with its own axes, origin and order of sites.", "Of six far references that were found, DFT was given only the two that a learned potential, PET-OMat, chose after relaxing each itself. No value here is the potential's.", "References were sought only in the crystal's primitive cell. An antipolar order that needs a larger cell wasn't tried, and could lie far lower, even below the crystal.", "Beside a near reference, a far one is taken for the top of the polar well only where a firm path with a low barrier leads to it.", "The values leave out spin–orbit coupling.", "The remaining notes are on the crystal's structure and ground state.", "The gap in r²SCAN is typically 20 to 30% too narrow, by our tests.", "With spin–orbit coupling a gap in r²SCAN is usually too narrow, so it needn't be nearer the real one than the gap without."], "caution": "Some of these results are doubtful; see the notes after them.", "structure": {"cell": {"a": 12.278, "b": 13.174, "c": 7.473}, "sites": [["Mg", "16b", 0.026, 0.245, 0], ["Te", "8a", 0, 0, 0.2184], ["S", "16b", 0.1126, 0.3324, 0.2686], ["S", "16b", 0.122, 0.3379, 0.7459]], "relaxed_in": "r²SCAN", "starting_structure": "a calculated one from the Alexandria database"}, "values": {"spontaneous_polarisation_μC_per_cm2": null, "switching_barrier_upper_bound_meV_per_atom": null, "polar_well_depth_upper_bound_meV_per_atom": -18.6, "ideal_switching_field_upper_bound_MV_per_cm": null, "reference_energy_above_the_crystal_meV_per_atom": 108, "reference_structure": {"space_group": "I-42d", "cell": {"a": 8.825, "c": 7.478}, "sites": [["Mg", "8d", 0.2864, 0.25, 0.125], ["Te", "4a", 0, 0, 0], ["S", "16e", 0.0446, 0.2227, 0.3511]]}}, "ground_state": {"method": "r²SCAN", "program": "dft", "energy_above_hull_meV_per_atom": 92, "magnetic_order": "none"}, "notes_on_the_results": {"notes": ["No polarisation or barrier is given. The reference is a non-polar structure halfway to the reversed crystal, but it has no gap, or one under 0.15 eV, in r²SCAN (whose gaps are usually too narrow). Each atom is taken straight to a nearby place of its kind in the reversed copy, so routes on which a group turns far, and most on which layers slide, aren't tried.", "Another reference, in space group I-42d, lies 279 meV per atom above the crystal. It gives no polarisation, since it has no gap, or one under 0.15 eV, in r²SCAN (whose gaps are usually too narrow).", "The search went on to far references, which take a large shear, or a shift of over 1.2 Å for some atom or 0.56 Å as a root mean square. Their paths' values are printed only for comparison, since a real crystal may well not switch by so long a route.", "A far one, in space group Imma, lies 18.6 meV per atom below the crystal, which is lower than any near one, and so sets the depth of the polar well. Its unrelaxed path's barrier is 118 meV per atom from the crystal's side and 137 from that lower structure's, and it carries 12.6 μC/cm².", "A far one, in space group Cmmm, lies 32.2 meV per atom below the crystal. Its unrelaxed path's barrier is 180 meV per atom from the crystal's side and 212 from that lower structure's, and it carries 52.3 μC/cm².", "A far reference lies below the crystal, so the crystal is at best metastable."]}, "run_times": {"this_property": ["r²SCAN relaxation, 4 runs (14 atoms, 3×3×3 k-mesh): from 18 s (8 steps) to 37 s (11 steps) on 4 vCPUs (Intel Xeon), summing to 1.9 min.", "r²SCAN relaxation, 4 runs (14 atoms): from 11 s (32 k-points, 10 steps) to 24 s (160 k-points, 5 steps) on 16 vCPUs (Intel Xeon), summing to 75 s.", "r²SCAN single point, 5 runs: from 7 s (7 atoms, 250 k-points) to 43 s (14 atoms, 7×7×7 k-mesh) on 4 vCPUs, summing to 2.0 min.", "The learned potential PET-OMat, screening of polarisation-switching paths (14 atoms, 6 paths): 32 s on 4 vCPUs (AMD EPYC).", "r²SCAN single point with band energies, 3 runs: from 8 s (7 atoms, 54 k-points, bands at 90 k-points) to 24 s (14 atoms, 72 k-points, bands at 33 k-points) on 4 vCPUs (Intel Xeon), summing to 41 s.", "r²SCAN single point with band energies, 2 runs (14 atoms, 72 k-points): 10 s (bands at 40 k-points) and 15 s (bands at 94 k-points) on 16 vCPUs (Intel Xeon).", "r²SCAN single point with Berry-phase polarisation, 3 runs (14 atoms, 6×6×6 k-mesh): 24 to 47 s each on 4 vCPUs (Intel Xeon), summing to 99 s.", "r²SCAN single point with Berry-phase polarisation, 17 runs (14 atoms, 6×6×6 k-mesh): 14 to 30 s each on 16 vCPUs (Intel Xeon), summing to 5.6 min.", "Together these used 2.4 vCPU-hours."]}}